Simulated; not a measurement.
{"what": "The least recoil energy that knocks Mo off a surface, as in sputtering and in the ion step of plasma atomic layer etching", "surface": "bare Mo(100), then modified (added S: 6 in the cell, or 7.6 per nm²)", "kick": "It's given to the Mo atom, along the outward normal.", "series": "Other records change the material, its ending, the modifier, its coverage, the kicked atoms or the angle.", "method": "Born–Oppenheimer molecular dynamics in plane-wave PAW DFT, with r²SCAN in VASP, a cutoff of 400 eV and no dipole correction. It has a shifted 2×2 mesh, Gaussian smearing of 0.2 eV, whose free energy it follows, and the PAW files Mo and S.", "search": "The kicked atoms are given one common velocity, and the rest start still, at 0 K. Velocity Verlet moves them on VASP's forces, with no thermostat and a time step that keeps each move under about 0.1 Å. As bonds stretch, the electrons are solved again from spin-polarised starts, and a lower state is taken. A trial near the threshold then goes back to about where that state became the lower. The energy that it still gains is added to the outward motion of the kicked atoms and their ligands. A trial ends once the leading atom has turned back, or has come clear, with whatever it carries, by 2.5 Å more than the covalent radii's sum and at least 4 Å, or by 0.8 Å less once it's over the whole slab and pulled by under 0.2 eV/Å. One that does neither in 1.6 ps or 700 steps, or that nears the slab's next image, counts as not leaving. One that is clear counts as leaving if it has energy to spare. That is its kinetic energy along the normal, less the binding that remains and the numerical drift of the total energy, of which a hot molecule, or one with atoms that weren't kicked, is charged only its rise's share. The binding comes from the slab and the fragment calculated apart, each neutral and as it stands. Kicks are tried until one that takes it off and one that doesn't lie within 6%. That assumes that a stronger kick never does less, which can fail where the atom runs into others or can take them with it. Where that seemed likely, a weaker kick was tried too.", "limits": "This is one site and one direction, and counts only the first flight. What leaves is taken to be neutral, and the electrons stay in their lowest state that was found. Their total spin is free to change, which a real flight may be too quick for, and would then cost more. There are no vibrations, which would spread the threshold, and no spin–orbit coupling, which would lower it for a heavy open-shell atom. It isn't the ion energy at which sputtering begins, since an ion passes on only part of its energy, and that has to be turned outwards.", "check_against_measurements": "Three thresholds in r²SCAN were checked against electron-beam damage. A threshold's largest part is the energy to free an atom, which was checked by 24 elements' cohesive energies, without zero-point or spin–orbit terms. In r²SCAN those are a mean of 0.36 eV (6%) off, and the differences between elements 0.51 eV (25%), of which 94% have the right sign. The three thresholds meet the marks that were set beforehand, but those differences miss theirs, of 20%, so a comparison between elemental solids is rough. Mo's own cohesive energy is 5.70 eV, 16.5% under the measured one (Kittel, 2005). Its bonds to other elements weren't checked.", "slab": "Mo₅₆S₆, over 79 Å². The slab was cut from the bulk crystal, with 7 atomic layers. The lowest 2 are held at the bulk's places. The modified layer is the lowest, in r²SCAN+rVV10 in our DFT code, of those that learned potentials proposed after 7,786 trial structures. A plasma leaves a layer that is less ordered, and often thicker. Its lattice is r²SCAN+rVV10's, from our DFT code. Its free atoms were relaxed in r²SCAN in VASP, to a largest force of 0.04 eV/Å.", "threshold_in_r²SCAN": {"eV": 8.21, "between_eV": [7.992, 8.432], "found": "as the middle of those two kicks, to within 2.7%", "the_Mo_leaves_just_above_it_as": "Mo", "ratio_to_the_frozen_removal_energy": 1.21}, "the_kicked_atoms": {"about": "In r²SCAN, before the kick. Bonds are judged by distance, up to 1.25 times the covalent radii's sum, but none is counted between a compound's cations, and only one for an H on a non-metal. Bader's charges scatter by about 0.1 e between like atoms.", "kicked_mass_Da": 96.0, "depth_of_the_Mo_under_the_highest_atom_Å": 1.25, "bonds_to_the_rest_Å": {"Mo–Mo": [2.84, 2.84, 2.9, 2.9, 2.98, 2.98, 3.0, 3.0, 3.36], "Mo–S": [2.52, 2.52, 2.55, 2.55]}, "in_the_way": "Going straight, a kicked Mo would pass 2.22 Å from S 61. They're 2.55 Å apart at rest, and their covalent radii sum to 2.59. So it probably has to squeeze past, and the threshold may not be a measure of its bonds alone.", "Bader_charges_e": {"the_kicked_Mo": 0.62, "mean_of_the_atoms_that_hold_it": {"Mo": 0.26, "S": -0.8}}}, "frozen_removal_energy": {"about": "The energy to take the kicked atoms far away with every atom frozen, theirs and the slab's, as single points on the r²SCAN structure. The slab and the free atoms are each neutral, and each the lowest that a few starting spins led to. The other methods start from r²SCAN's electronic states, and only rVV10 has long-range dispersion. Nothing relaxes, so it's more than a desorption energy.", "eV": {"r²SCAN": 6.79, "r²SCAN+rVV10": 7.2, "PBEsol": 8.67, "RPBE": 6.62}, "the_methods": "agree that it costs energy", "spread_eV": 2.05, "spread_%_of_r²SCAN's": 30.2, "moments_in_r²SCAN_μB": {"free Mo": 6, "the slab that is left": 0.18}}, "trials_in_r²SCAN": [{"kick_eV": 7.992, "outcome": "the Mo turned back", "after_fs": 373, "steps_calculated": 98, "highest_rise_Å": 4.12, "gained_by_changes_of_spin_state_eV": 0.06, "drift_of_the_total_energy_%_of_the_kick": -0.2}, {"kick_eV": 8.432, "outcome": "Mo leaves", "after_fs": 245, "steps_calculated": 70, "highest_rise_Å": 4.59, "kinetic_energy_along_the_normal_eV": 0.24, "binding_that_remains_eV": 0.15, "spare_eV": 0.07, "gained_by_changes_of_spin_state_eV": 0.02, "drift_of_the_total_energy_%_of_the_kick": 0.3}, {"kick_eV": 8.896, "outcome": "Mo leaves", "after_fs": 219, "steps_calculated": 65, "highest_rise_Å": 4.84, "kinetic_energy_along_the_normal_eV": 0.68, "binding_that_remains_eV": 0.14, "spare_eV": 0.5, "gained_by_changes_of_spin_state_eV": 0.02, "drift_of_the_total_energy_%_of_the_kick": 0.5}, {"kick_eV": 9.802, "outcome": "Mo leaves", "after_fs": 186, "steps_calculated": 60, "highest_rise_Å": 5.02, "kinetic_energy_along_the_normal_eV": 1.65, "binding_that_remains_eV": 0.14, "spare_eV": 1.47, "gained_by_changes_of_spin_state_eV": 0.02, "drift_of_the_total_energy_%_of_the_kick": 0.3}], "the_slowest_flight_that_left": {"about": "In r²SCAN, after the kick of 8.432 eV. The rise, the kinetic energy and the pull are along the normal, for the centre of mass of the kicked atoms with any ligands that hung on them, less any that have broken away. Their moment is that within the PAW spheres, which hold only part of it.", "columns": ["fs", "rise_Å", "kinetic_energy_eV", "the_cell's_potential_energy_eV", "pull_back_eV_per_Å", "moment_μB"], "rows": [[14.14, 0.57, 7.41, 0.99, 3.75, 0.0], [26.44, 1.01, 5.63, 2.45, 3.37, 1.85], [43.42, 1.55, 4.42, 3.25, 1.66, 3.02], [62.4, 2.08, 3.47, 4.55, 1.93, 3.57], [80.4, 2.53, 2.6, 5.44, 1.9, 3.85], [105.36, 3.04, 1.72, 5.84, 1.59, 4.09], [135.08, 3.53, 1.0, 6.41, 1.24, 4.33], [177.55, 4.04, 0.51, 6.92, 0.79, 4.46], [237.0, 4.53, 0.25, 7.41, 0.22, 4.56]], "hardest_pull_eV_per_Å": 4.54, "at_a_rise_of_Å": 0.84, "as_Mo_comes_clear": {"angle_from_the_normal_deg": 0, "kinetic_energy_of_its_sideways_motion_eV": 0.0, "kinetic_energy_of_the_slab_eV": 1.05, "largest_move_of_an_atom_of_the_slab_Å": 0.33}}, "least_energy_of_a_particle_that_could_give_the_kick": {"about": "By the kinematics of one elastic head-on collision, from the r²SCAN threshold. They hold only for one direct hit from behind the atom, as by an electron that has crossed a thin foil, and aren't thresholds for a plasma's ions.", "an_ion_eV": {"He": 53.4, "Ne": 14.3, "Ar": 9.89, "Kr": 8.25, "Xe": 8.42}, "an_electron_keV": 282.0}, "tests_of_the_method": {"The frozen removal energy in r²SCAN on a shifted 4×4 mesh": {"eV": 6.74, "difference_eV": -0.04, "difference_%": -0.7}}, "structure": {"about": "In Å, with atoms counted from 0.", "cell": [[8.893, 0.0, 0.0], [0.0, 8.893, 0.0], [0.0, 0.0, 24.8]], "symbols": ["Mo", "Mo", "Mo", "Mo", "Mo", "Mo", "Mo", "Mo", "Mo", "Mo", "Mo", "Mo", "Mo", "Mo", "Mo", "Mo", "Mo", "Mo", "Mo", "Mo", "Mo", "Mo", "Mo", "Mo", "Mo", "Mo", "Mo", "Mo", "Mo", "Mo", "Mo", "Mo", "Mo", "Mo", "Mo", "Mo", "Mo", "Mo", "Mo", "Mo", "Mo", "Mo", "Mo", "Mo", "Mo", "Mo", "Mo", "Mo", "Mo", "Mo", "Mo", "Mo", "Mo", "Mo", "Mo", "Mo", "S", "S", "S", "S", "S", "S"], "positions": [[0.0, 2.223, 2.0], [2.223, 4.446, 2.0], [0.0, 6.67, 2.0], [2.223, 0.0, 2.0], [4.446, 2.223, 2.0], [6.67, 4.446, 2.0], [4.446, 6.67, 2.0], [6.67, 0.0, 2.0], [0.0, 0.0, 3.572], [2.223, 2.223, 3.572], [0.0, 4.446, 3.572], [2.223, 6.67, 3.572], [4.446, 0.0, 3.572], [6.67, 2.223, 3.572], [4.446, 4.446, 3.572], [6.67, 6.67, 3.572], [0.0, 6.668, 5.106], [2.223, 0.0, 5.123], [0.0, 2.224, 5.106], [2.223, 4.447, 5.1], [4.446, 6.668, 5.106], [6.67, 0.0, 5.123], [4.446, 2.224, 5.106], [6.67, 4.447, 5.1], [0.0, 4.446, 6.703], [2.223, 6.666, 6.711], [0.0, 0.0, 6.681], [2.223, 2.226, 6.711], [4.446, 4.446, 6.702], [6.67, 6.666, 6.711], [4.446, 0.0, 6.68], [6.669, 2.226, 6.711], [0.0, 2.239, 8.237], [2.223, 4.446, 8.211], [0.0, 6.654, 8.237], [2.224, 0.0, 8.26], [4.446, 2.239, 8.237], [6.67, 4.446, 8.211], [4.446, 6.654, 8.237], [6.668, 0.0, 8.26], [0.0, 0.0, 9.758], [2.223, 2.189, 9.815], [0.0, 4.446, 9.809], [2.223, 6.704, 9.815], [4.446, 0.0, 9.759], [6.67, 2.189, 9.815], [4.446, 4.446, 9.808], [6.67, 6.704, 9.815], [0.0, 6.912, 11.371], [2.219, 0.0, 11.623], [0.0, 1.981, 11.371], [2.223, 4.446, 11.194], [4.446, 6.906, 11.368], [6.673, 0.0, 11.623], [4.446, 1.986, 11.368], [6.669, 4.446, 11.195], [2.222, 2.374, 12.457], [4.446, 0.0, 12.867], [-2.222, 6.519, 12.457], [2.223, 6.519, 12.457], [6.67, 2.374, 12.458], [0.0, 0.0, 12.878]], "held_atoms": [0, 1, 2, 3, 4, 5, 6, 7, 8, 9, 10, 11, 12, 13, 14, 15], "kicked_atoms": [49], "direction_of_the_kick": [0, 0, 1], "moves_of_over_0.2_Å_by_the_end_of_the_trial_at_8.432_eV": {"Mo 44": [-0.03, 0.0, 0.2], "Mo 48": [-0.01, -0.22, -0.01], "Mo 49": [0.0, 0.0, 4.59], "Mo 50": [-0.01, 0.22, -0.01], "Mo 52": [0.01, -0.21, 0.0], "Mo 53": [0.0, 0.0, 0.28], "Mo 54": [0.01, 0.21, 0.0], "Mo 55": [0.0, 0.0, 0.2], "S 57": [0.15, 0.0, -0.26], "S 58": [0.0, -0.05, 0.32], "S 60": [0.0, 0.05, 0.32], "S 61": [-0.15, 0.0, -0.28]}}, "run_times": ["r²SCAN relaxation in VASP (62 atoms): 2,293 s on 32 vCPUs (AMD EPYC).", "single point in VASP (r²SCAN), 7 runs (61 to 62 atoms): 226 to 1,176 s each on 32 vCPUs (AMD EPYC).", "single points of a free atom or molecule in VASP, in several spin states (r²SCAN) (1 atoms): 260 s on 16 vCPUs (AMD EPYC).", "a leg of a r²SCAN trajectory in VASP, 14 runs (62 atoms): 2,047 to 9,391 s each on 32 vCPUs (AMD EPYC, Intel Xeon).", "single points in VASP (r²SCAN, r²SCAN+rVV10, PBEsol, RPBE), 2 runs (61 to 62 atoms): 336 to 348 s each on 32 vCPUs (Intel Xeon).", "single points of a free atom or molecule in VASP, in several spin states (r²SCAN, r²SCAN+rVV10, PBEsol, RPBE) (1 atoms): 277 s on 16 vCPUs (AMD EPYC).", "r²SCAN single point in VASP, with Bader's charges by critic2 (62 atoms): 358 s on 32 vCPUs (AMD EPYC)."]}